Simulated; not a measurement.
{"formula": "MgAu3Ga", "space_group": "Pmmn", "property": "Bader charges", "method": {"name": "r²SCAN, with Bader's analysis of the density", "program": "our DFT code", "known_error": "In our tests on over 100 crystals, our DFT code's and VASP's mean charges of an element differed by 0.01 e in the median, and by about 0.3 e at most, in perchlorates, where our DFT code's match a calculation with all the electrons."}, "notes": ["Sites are numbered by element in the order of the structure's list, and are given only where an element's atoms differ by 0.05 e or more.", "A Bader charge is not an oxidation state: in a salt it's usually smaller, and in an alloy it also counts how the atoms share the space.", "Our own script averages the atoms' charges, and gives any maximum of the density on a bond between two like atoms of a non-metal or metalloid to those atoms.", "Electrons between the atoms, as in an electride, count as an atom's unless the density has a maximum there.", "The values leave out spin–orbit coupling."], "values": {"mean_charges_e": {"Mg": 1.63, "Au": -0.77, "Ga": 0.67}, "charges_of_unlike_sites_e": {"Au1": -0.89, "Au2": -0.71}, "mean_basin_volumes_Å3": {"Mg": 6.0, "Au": 23.5, "Ga": 14.7}}, "structure": {"origin_choice": 2, "cell": {"a": 4.471, "b": 5.666, "c": 7.201}, "sites": [["Mg", "2a", 0.25, 0.25, 0.1408], ["Au", "2b", 0.25, 0.75, 0.0782], ["Au", "4e", 0.25, 0.0044, 0.7251], ["Ga", "2b", 0.25, 0.75, 0.4304]], "relaxed_in": "r²SCAN", "starting_structure": "a calculated one from the Alexandria database"}, "ground_state": {"method": "r²SCAN", "program": "our DFT code", "energy_above_hull_meV_per_atom": 66, "magnetic_order": "none"}, "run_times": {"this_property": ["Our DFT code, r²SCAN single point with Bader charges (10 atoms, 480 k-points): 35 s on 4 vCPUs (AMD EPYC)."]}}